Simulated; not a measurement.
{"material": "amorphous Si₆₉Y₂₆Al₅ oxynitride with 40% N", "family": "silicate glasses and oxynitrides", "design": {"base": "Si", "second": "Y", "second_percent": 26, "third": "Al", "third_percent": 5, "fourth": null, "fourth_percent": 0, "nitrogen": 40}, "nominal_atomic_percent": {"Al": 1.97, "N": 24.24, "O": 36.35, "Si": 27.19, "Y": 10.25}, "method": "One cell of this glass, which learned potentials quenched from the melt and DFT then relaxed. One cell's values scatter about the glass's. Springs kept the hot anions from pairing. So fast a quench leaves more disorder than a real glass has, and the composition may really crystallise or unmix. VASP then calculated the cells in r²SCAN+rVV10 at one k-point, without spin. A cell counts as relaxed if no force is over 0.15 eV/Å. A learned potential proposes how the ions follow a strain or a field, and directions in which it slides are pinned. That can leave one cell's modulus a fifth too high. The moduli are Voigt's averages, an upper bound. Neighbours are counted within 1.32 times the cation's usual distance to its three nearest anions, and their means are over the cations. The mean bond length averages each kind of bond's median. The formation energy is from the elements' crystals and molecules, whose runs had their own cutoff and k-meshes, with no correction. The electrons' responses are plain r²SCAN's. The spectrum is of independent electrons on a finer mesh, with the empty bands raised by HSE06's shift. Tauc's line is fitted where α is 30,000 to 200,000 per cm, and no gap is given where it ends well below the cells' lowest transitions. The index is at 633 nm, from ε∞ in a finite field, with that spectrum's dispersion.", "check_against_measurements": {"summary": "Against measurements on dense films and bulk glasses of oxides and oxynitrides, this method's mean error, and its root-mean-square error in a change, were: density 1% low and 5% (45 cases); Young's modulus 18% low and 21% (29 cases); index 1% high and 3% (34 cases); dielectric constant κ 3% low and 37% (76 cases); Tauc gap 13% low and 23% (31 cases, and 1 with no value). Over amorphous materials of all sorts, they were 1% high and 2% for 50 bond lengths, and 1% high and 13% for 53 coordination numbers. No formation energy or thermal conductivity was compared.", "properties": {"density": {"bar": "met", "least_change_taken_as_resolved": "12%"}, "Young's modulus": {"bar": "missed, with an error in a change of 21% (23% among films), against a bar of 11% and 64% for predicting no change", "least_change_taken_as_resolved": "26%"}, "refractive index": {"bar": "missed, with an error in a change of 4.1% among films, against a bar of 3.5% and 19% for predicting no change", "least_change_taken_as_resolved": "7%"}, "dielectric constant κ": {"bar": "missed, with an error in a change of 37% (45% among films), against a bar of 15% and 90% for predicting no change", "least_change_taken_as_resolved": "57%"}, "Tauc gap": {"bar": "missed, with an error in a change of 23%, against a bar of 9% and 39% for predicting no change", "least_change_taken_as_resolved": "26%"}, "mean bond length": {"bar": "missed, with an error in a change of 2.7% among films, against a bar of 2% and 22% for predicting no change", "least_change_taken_as_resolved": "4%"}, "mean coordination number": {"bar": "missed, with an error in a change of 13% (15% among films), against a bar of 10% and 69% for predicting no change", "least_change_taken_as_resolved": "17%"}}}, "atoms_in_the_cell": {"Al": 2, "N": 24, "O": 36, "Si": 27, "Y": 10}, "density_g_per_cm3": 3.499, "youngs_modulus_gpa": 123.249, "mean_coordination": 4.615, "mean_bond_length_angstrom": 1.923, "formation_energy_ev_per_atom": -2.387, "static_dielectric_constant": 9.846, "refractive_index": 1.863, "tauc_gap_ev": 4.628, "bulk_modulus_gpa": 91.413, "shear_modulus_gpa": 48.322, "electronic_dielectric_constant": 3.383, "hse06_gap_between_levels_at_gamma_ev": 4.642, "failures": [], "structure_from_the_learned_potential": {"cubic_cell_side_angstrom": 10.836, "positions_angstrom": {"Al": [[7.993, 8.621, 4.865], [7.765, 2.155, 0.318]], "N": [[9.382, 3.096, 0.943], [7.555, 5.62, 2.746], [2.229, 4.916, 5.727], [0.39, 9.231, 2.356], [10.131, 7.223, 8.58], [6.445, 7.1, 7.522], [10.13, 5.54, 3.415], [2.29, 10.079, 10.821], [5.731, 3.824, 1.185], [1.559, 7.021, 4.073], [1.939, 9.038, 8.108], [8.817, 3.17, 3.792], [7.403, 9.709, 6.23], [2.369, 3.121, 7.995], [7.761, 5.398, 0.009], [10.458, 2.092, 9.262], [10.606, 10.025, 9.471], [8.054, 5.13, 5.554], [8.286, 0.492, 10.346], [4.71, 9.536, 7.381], [2.343, 9.838, 4.178], [8.984, 8.161, 0.207], [1.623, 5.776, 8.437], [5.575, 5.07, 9.395]], "O": [[4.162, 2.611, 10.297], [8.937, 7.528, 5.973], [10.245, 9.866, 5.877], [2.648, 8.251, 1.805], [2.896, 7.524, 6.325], [4.197, 6.41, 4.171], [4.072, 7.316, 8.809], [4.119, 5.233, 7.266], [7.173, 2.906, 9.709], [4.989, 2.442, 6.746], [6.489, 9.479, 0.512], [1.011, 5.919, 1.479], [3.474, 4.836, 0.413], [6.69, 7.402, 4.996], [10.393, 4.819, 10.003], [7.048, 9.343, 8.84], [5.751, 6.669, 1.113], [1.976, 0.818, 8.815], [10.184, 1.017, 2.583], [1.341, 2.986, 10.679], [3.582, 0.909, 2.42], [1.445, 2.223, 4.88], [7.934, 4.855, 8.148], [3.9, 3.116, 4.328], [8.979, 0.485, 7.739], [6.475, 2.243, 4.647], [4.804, 9.592, 2.97], [7.748, 1.401, 1.946], [1.921, 4.286, 3.235], [7.944, 8.947, 3.204], [0.752, 7.968, 10.729], [8.786, 0.815, 5.046], [10.268, 4.745, 7.279], [4.409, 0.632, 4.922], [5.47, 0.4, 9.913], [8.466, 2.772, 6.516]], "Si": [[10.524, 3.239, 10.568], [4.776, 4.081, 10.586], [8.754, 4.308, 6.869], [4.963, 2.126, 5.206], [9.595, 0.59, 9.221], [1.52, 10.134, 9.296], [0.902, 5.674, 3.086], [2.529, 4.699, 7.442], [6.661, 5.247, 1.379], [9.124, 2.233, 2.399], [7.212, 4.494, 9.538], [6.295, 9.018, 7.356], [10.778, 5.641, 8.583], [5.087, 6.145, 8.153], [7.532, 6.638, 6.162], [6.865, 10.442, 10.051], [8.634, 4.924, 3.866], [3.769, 10.631, 3.707], [10.16, 8.338, 9.859], [3.441, 8.481, 7.616], [1.401, 9.06, 0.983], [1.379, 2.34, 9.077], [2.29, 3.562, 4.712], [1.738, 8.545, 3.258], [8.822, 10.606, 6.338], [8.045, 2.285, 5.014], [2.894, 6.435, 5.073]], "Y": [[4.358, 10.348, 0.871], [3.566, 3.127, 1.948], [7.01, 7.494, 10.257], [5.714, 7.543, 3.118], [0.399, 7.984, 6.7], [4.174, 1.473, 8.379], [9.554, 6.077, 1.224], [2.379, 6.444, 10.496], [8.919, 9.995, 1.666], [0.473, 0.386, 4.307]]}}, "structure_relaxed_by_dft": {"cubic_cell_side_angstrom": 10.745, "positions_angstrom": {"Al": [[7.874, 8.564, 4.74], [7.617, 2.356, 0.436]], "N": [[9.347, 3.255, 0.991], [7.409, 5.628, 2.682], [2.19, 4.818, 5.771], [0.427, 9.168, 2.409], [10.111, 7.211, 8.486], [6.368, 7.042, 7.478], [9.936, 5.665, 3.358], [2.365, 9.881, 0.051], [6.122, 3.584, 0.988], [1.477, 6.889, 4.156], [1.938, 8.972, 8.054], [8.826, 3.22, 3.771], [7.314, 9.673, 6.114], [2.503, 3.022, 7.991], [7.687, 5.529, 10.645], [10.438, 2.085, 9.173], [10.551, 9.98, 9.492], [7.926, 5.099, 5.46], [8.212, 0.564, 10.277], [4.652, 9.412, 7.28], [2.371, 9.609, 4.293], [8.868, 8.174, 0.192], [1.698, 5.649, 8.512], [5.458, 4.755, 9.327]], "O": [[4.017, 2.265, 0.042], [8.821, 7.484, 5.874], [10.169, 9.769, 5.8], [2.586, 7.975, 1.886], [2.852, 7.394, 6.34], [4.113, 6.354, 4.132], [4.089, 7.213, 8.823], [4.127, 5.2, 7.163], [7.59, 2.949, 9.524], [4.999, 2.456, 6.613], [6.262, 9.622, 0.383], [1.072, 5.677, 1.522], [3.57, 4.622, 0.606], [6.546, 7.381, 4.932], [10.264, 4.818, 9.873], [7.019, 9.322, 8.699], [5.563, 6.523, 1.043], [2.033, 0.775, 8.866], [10.411, 1.212, 2.5], [1.307, 3.005, 10.631], [3.131, 0.917, 2.527], [1.511, 2.071, 5.077], [7.814, 4.944, 7.986], [3.821, 3.124, 4.249], [8.956, 0.461, 7.661], [6.451, 2.243, 4.493], [4.715, 9.676, 2.788], [7.884, 1.391, 1.984], [1.616, 4.115, 3.384], [7.812, 8.91, 3.081], [0.74, 7.818, 10.711], [8.762, 0.826, 4.943], [10.201, 4.761, 7.182], [4.347, 0.654, 4.891], [5.47, 0.615, 9.445], [8.393, 2.765, 6.451]], "Si": [[10.363, 3.266, 10.427], [4.796, 3.744, 10.676], [8.675, 4.314, 6.777], [4.937, 2.184, 5.051], [9.519, 0.621, 9.164], [1.543, 10.004, 9.302], [0.805, 5.592, 3.147], [2.579, 4.615, 7.459], [6.645, 5.209, 1.269], [9.215, 2.306, 2.391], [7.192, 4.485, 9.411], [6.255, 8.922, 7.248], [0.004, 5.633, 8.5], [5.076, 5.993, 8.161], [7.412, 6.59, 6.087], [6.793, 10.512, 9.827], [8.494, 4.949, 3.796], [3.652, 10.535, 3.682], [10.09, 8.293, 9.788], [3.413, 8.329, 7.606], [1.44, 8.907, 1.053], [1.441, 2.296, 9.025], [2.258, 3.452, 4.79], [1.724, 8.386, 3.324], [8.754, 10.532, 6.248], [8.01, 2.299, 4.927], [2.858, 6.307, 5.098]], "Y": [[4.327, 0.063, 0.754], [2.61, 2.938, 1.707], [6.868, 7.579, 10.193], [5.549, 7.523, 3.014], [0.39, 7.919, 6.56], [4.075, 1.0, 7.749], [9.496, 6.066, 1.141], [2.531, 6.339, 10.607], [8.878, 10.001, 1.621], [0.545, 0.331, 4.263]]}}, "run_times": ["melt and quench on the learned potential PET-MAD-S 1.6 (with VASP's single points, to correct its pressure), 6 runs (99 to 104 atoms): 3,087 to 15,024 s each on 4 vCPUs (AMD EPYC, Intel Xeon).", "r²SCAN+rVV10 relaxation in VASP, 6 runs (99 to 104 atoms): 225 to 2,079 s each on 16 vCPUs (AMD EPYC, Intel Xeon).", "r²SCAN response to a field in VASP, 4 runs (99 atoms): 651 to 1,772 s each on 16 vCPUs (AMD EPYC).", "r²SCAN+rVV10 force constants in VASP, 4 runs (99 atoms): 480 to 721 s each on 16 vCPUs (AMD EPYC).", "r²SCAN+rVV10 elastic constants in VASP, 6 runs (99 to 104 atoms): 712 to 1,009 s each on 16 vCPUs (AMD EPYC).", "HSE06 levels in VASP, 4 runs (99 atoms): 113 to 203 s each on 16 vCPUs (AMD EPYC, Intel Xeon).", "r²SCAN optical spectrum in VASP, 4 runs (99 atoms): 406 to 826 s each on 16 vCPUs (AMD EPYC, Intel Xeon)."]}